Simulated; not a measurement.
{"material": "amorphous Al₅₃Si₄₇ oxide", "family": "amorphous high-κ oxides", "design": {"base": "Al", "second": "Si", "second_percent": 47, "third": null, "third_percent": 0, "fourth": null, "fourth_percent": 0, "nitrogen": 0}, "nominal_atomic_percent": {"Al": 19.38, "O": 63.44, "Si": 17.18}, "method": "One cell of this glass, which learned potentials quenched from the melt and DFT then relaxed. One cell's values scatter about the glass's. Springs kept the hot anions from pairing. So fast a quench leaves more disorder than a real glass has, and the composition may really crystallise or unmix. VASP then calculated the cells in r²SCAN+rVV10 at one k-point, without spin. A cell counts as relaxed if no force is over 0.15 eV/Å. A learned potential proposes how the ions follow a strain or a field, and directions in which it slides are pinned. That can leave one cell's modulus a fifth too high. The moduli are Voigt's averages, an upper bound. Neighbours are counted within 1.32 times the cation's usual distance to its three nearest anions, and their means are over the cations. The mean bond length averages each kind of bond's median. The formation energy is from the elements' crystals and molecules, whose runs had their own cutoff and k-meshes, with no correction. The electrons' responses are plain r²SCAN's. The spectrum is of independent electrons on a finer mesh, with the empty bands raised by HSE06's shift. Tauc's line is fitted where α is 30,000 to 200,000 per cm, and no gap is given where it ends well below the cells' lowest transitions. The index is at 633 nm, from ε∞ in a finite field, with that spectrum's dispersion.", "check_against_measurements": {"summary": "Against measurements on dense films and bulk glasses of oxides and oxynitrides, this method's mean error, and its root-mean-square error in a change, were: density 1% low and 5% (45 cases); Young's modulus 18% low and 21% (29 cases); index 1% high and 3% (34 cases); dielectric constant κ 3% low and 37% (76 cases); Tauc gap 13% low and 23% (31 cases, and 1 with no value). Over amorphous materials of all sorts, they were 1% high and 2% for 50 bond lengths, and 1% high and 13% for 53 coordination numbers. No formation energy or thermal conductivity was compared.", "properties": {"density": {"bar": "met", "least_change_taken_as_resolved": "12%"}, "Young's modulus": {"bar": "missed, with an error in a change of 21% (23% among films), against a bar of 11% and 64% for predicting no change", "least_change_taken_as_resolved": "26%"}, "refractive index": {"bar": "missed, with an error in a change of 4.1% among films, against a bar of 3.5% and 19% for predicting no change", "least_change_taken_as_resolved": "7%"}, "dielectric constant κ": {"bar": "missed, with an error in a change of 37% (45% among films), against a bar of 15% and 90% for predicting no change", "least_change_taken_as_resolved": "57%"}, "Tauc gap": {"bar": "missed, with an error in a change of 23%, against a bar of 9% and 39% for predicting no change", "least_change_taken_as_resolved": "26%"}, "mean bond length": {"bar": "missed, with an error in a change of 2.7% among films, against a bar of 2% and 22% for predicting no change", "least_change_taken_as_resolved": "4%"}, "mean coordination number": {"bar": "missed, with an error in a change of 13% (15% among films), against a bar of 10% and 69% for predicting no change", "least_change_taken_as_resolved": "17%"}}}, "atoms_in_the_cell": {"Al": 18, "O": 61, "Si": 17}, "density_g_per_cm3": 2.583, "youngs_modulus_gpa": 94.225, "mean_coordination": 4.229, "mean_bond_length_angstrom": 1.717, "formation_energy_ev_per_atom": -3.047, "bulk_modulus_gpa": 64.961, "shear_modulus_gpa": 37.443, "failures": [], "structure_from_the_learned_potential": {"cubic_cell_side_angstrom": 10.786, "positions_angstrom": {"Al": [[9.661, 3.322, 9.332], [6.831, 8.963, 9.616], [7.624, 10.744, 4.067], [10.633, 0.308, 0.889], [7.676, 10.148, 1.048], [9.124, 0.527, 8.989], [6.318, 1.727, 7.671], [6.92, 3.106, 4.751], [2.109, 5.008, 2.823], [4.815, 1.057, 1.367], [0.45, 6.83, 7.911], [2.006, 4.271, 5.363], [2.148, 4.79, 10.069], [7.527, 9.979, 6.641], [0.954, 9.878, 8.736], [3.799, 7.161, 1.231], [6.444, 7.985, 2.244], [2.773, 7.68, 9.45]], "O": [[3.006, 5.506, 5.98], [3.586, 8.627, 10.752], [0.613, 1.83, 1.2], [7.193, 6.807, 3.29], [10.702, 10.776, 9.904], [5.61, 2.43, 9.053], [1.754, 5.545, 8.363], [4.872, 10.719, 2.676], [7.746, 0.568, 7.726], [0.683, 3.611, 9.841], [6.994, 7.078, 9.407], [2.465, 9.474, 2.826], [7.755, 4.646, 4.952], [8.917, 0.726, 1.364], [5.513, 6.643, 0.943], [4.305, 4.542, 7.936], [8.833, 10.081, 5.39], [7.555, 8.569, 7.671], [9.619, 3.92, 6.349], [1.463, 4.399, 1.304], [10.302, 1.411, 5.61], [7.906, 5.721, 0.555], [9.046, 4.986, 2.802], [6.381, 10.34, 5.309], [10.136, 2.049, 8.12], [9.554, 6.873, 8.361], [3.861, 0.522, 0.066], [6.561, 0.882, 0.808], [3.721, 7.176, 8.067], [4.731, 8.23, 2.665], [7.517, 3.222, 1.435], [3.976, 9.744, 4.938], [8.201, 10.069, 9.998], [1.281, 3.148, 6.432], [10.669, 10.188, 7.317], [3.418, 3.624, 10.139], [7.521, 9.601, 2.757], [7.031, 3.058, 6.619], [2.769, 6.349, 10.629], [5.427, 3.718, 4.186], [0.594, 10.043, 4.645], [7.495, 5.91, 6.994], [5.853, 4.746, 9.992], [5.362, 9.759, 9.197], [0.677, 7.056, 6.221], [6.776, 8.711, 0.63], [2.78, 3.641, 3.864], [9.403, 6.639, 4.774], [7.542, 1.665, 4.046], [8.576, 1.992, 10.024], [5.034, 0.788, 6.953], [2.685, 10.074, 8.852], [0.628, 7.717, 3.553], [3.037, 6.334, 2.513], [9.739, 3.888, 0.546], [8.479, 4.26, 8.529], [0.931, 5.256, 4.235], [4.211, 1.514, 4.654], [0.08, 9.801, 1.986], [4.323, 2.524, 2.1], [1.096, 8.108, 8.948]], "Si": [[10.379, 10.593, 5.762], [0.924, 9.272, 3.239], [7.865, 1.835, 0.707], [4.233, 2.817, 3.662], [10.566, 2.636, 6.628], [0.231, 6.697, 4.735], [8.007, 7.01, 8.034], [8.499, 4.514, 1.4], [6.49, 6.025, 10.624], [3.937, 10.056, 9.898], [4.002, 9.54, 3.301], [4.814, 0.249, 5.474], [3.293, 5.733, 7.516], [8.254, 5.848, 3.973], [4.764, 3.762, 9.297], [0.508, 3.297, 0.672], [8.109, 4.357, 6.904]]}}, "structure_relaxed_by_dft": {"cubic_cell_side_angstrom": 10.762, "positions_angstrom": {"Al": [[9.635, 3.316, 9.317], [6.825, 8.944, 9.584], [7.596, 10.714, 4.05], [10.609, 0.301, 0.879], [7.668, 10.113, 1.042], [9.104, 0.53, 8.967], [6.309, 1.719, 7.668], [6.896, 3.093, 4.748], [2.093, 5.013, 2.822], [4.809, 1.056, 1.362], [0.451, 6.815, 7.902], [2.004, 4.254, 5.352], [2.148, 4.783, 10.055], [7.501, 9.955, 6.624], [0.954, 9.859, 8.704], [3.788, 7.155, 1.225], [6.431, 7.965, 2.237], [2.772, 7.673, 9.425]], "O": [[3.016, 5.483, 5.959], [3.593, 8.616, 10.724], [0.62, 1.817, 1.2], [7.18, 6.785, 3.282], [10.684, 10.759, 9.871], [5.609, 2.407, 9.061], [1.757, 5.536, 8.343], [4.849, 10.701, 2.677], [7.729, 0.564, 7.709], [0.685, 3.605, 9.813], [6.972, 7.062, 9.384], [2.452, 9.452, 2.807], [7.748, 4.621, 4.943], [8.899, 0.727, 1.368], [5.495, 6.624, 0.949], [4.306, 4.518, 7.923], [8.8, 10.064, 5.368], [7.544, 8.552, 7.658], [9.613, 3.923, 6.342], [1.464, 4.397, 1.3], [10.273, 1.412, 5.588], [7.9, 5.722, 0.559], [9.05, 4.982, 2.801], [6.353, 10.312, 5.292], [10.106, 2.038, 8.105], [9.532, 6.848, 8.342], [3.848, 0.531, 0.063], [6.543, 0.872, 0.814], [3.729, 7.16, 8.051], [4.723, 8.21, 2.663], [7.498, 3.224, 1.441], [3.945, 9.724, 4.935], [8.191, 10.048, 9.979], [1.297, 3.129, 6.429], [10.645, 10.156, 7.29], [3.417, 3.617, 10.14], [7.5, 9.562, 2.748], [7.017, 3.04, 6.609], [2.77, 6.34, 10.602], [5.41, 3.724, 4.186], [0.589, 10.028, 4.615], [7.458, 5.895, 6.969], [5.857, 4.724, 9.976], [5.364, 9.751, 9.161], [0.689, 7.056, 6.216], [6.754, 8.685, 0.619], [2.769, 3.645, 3.843], [9.374, 6.62, 4.794], [7.5, 1.657, 4.021], [8.553, 1.989, 10.003], [5.017, 0.805, 6.936], [2.686, 10.044, 8.817], [0.603, 7.694, 3.542], [2.995, 6.357, 2.505], [9.723, 3.871, 0.546], [8.453, 4.257, 8.514], [0.924, 5.243, 4.24], [4.178, 1.521, 4.639], [0.066, 9.754, 1.956], [4.33, 2.531, 2.085], [1.094, 8.092, 8.938]], "Si": [[10.349, 10.568, 5.737], [0.911, 9.242, 3.217], [7.84, 1.834, 0.712], [4.219, 2.825, 3.646], [10.55, 2.627, 6.618], [0.227, 6.683, 4.738], [7.982, 6.985, 8.015], [8.491, 4.511, 1.401], [6.478, 6.013, 10.606], [3.939, 10.044, 9.864], [3.983, 9.512, 3.297], [4.79, 0.255, 5.459], [3.298, 5.716, 7.497], [8.24, 5.829, 3.972], [4.761, 3.743, 9.291], [0.518, 3.285, 0.67], [8.091, 4.348, 6.885]]}}, "run_times": ["melt and quench on the learned potential PET-MAD-S 1.6 (with VASP's single points, to correct its pressure), 6 runs (96 to 104 atoms): 4,921 to 7,424 s each on 4 vCPUs (AMD EPYC).", "r²SCAN+rVV10 relaxation in VASP, 6 runs (96 to 104 atoms): 183 to 392 s each on 16 vCPUs (AMD EPYC, Intel Xeon).", "r²SCAN response to a field in VASP, 4 runs (101 to 104 atoms): 513 to 1,303 s each on 16 vCPUs (AMD EPYC, Intel Xeon).", "r²SCAN+rVV10 force constants in VASP, 4 runs (101 to 104 atoms): 355 to 579 s each on 16 vCPUs (AMD EPYC).", "r²SCAN+rVV10 elastic constants in VASP, 6 runs (96 to 104 atoms): 469 to 1,072 s each on 16 vCPUs (AMD EPYC, Intel Xeon).", "HSE06 levels in VASP, 4 runs (101 to 104 atoms): 97 to 164 s each on 16 vCPUs (AMD EPYC, Intel Xeon).", "r²SCAN optical spectrum in VASP, 4 runs (101 to 104 atoms): 340 to 608 s each on 16 vCPUs (AMD EPYC).", "r²SCAN response to a field in VASP (again, by damped steps, as the Born charges had missed their sum rule) (104 atoms): 1,266 s on 16 vCPUs (Intel Xeon)."]}